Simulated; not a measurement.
{"formula": "BaIr2AsP", "space_group": "I4mm", "property": "Bader charges", "method": {"name": "r²SCAN, with Bader's analysis of the density", "program": "our DFT code", "known_error": "In our tests on over 100 crystals, our DFT code's and VASP's mean charges of an element differed by 0.01 e in the median, and by about 0.3 e at most, in perchlorates, where our DFT code's match a calculation with all the electrons."}, "notes": ["A Bader charge is not an oxidation state: in a salt it's usually smaller, and in an alloy it also counts how the atoms share the space.", "Our own script averages the atoms' charges, and gives any maximum of the density on a bond between two like atoms of a non-metal or metalloid to those atoms.", "Electrons between the atoms, as in an electride, count as an atom's unless the density has a maximum there.", "The values leave out spin–orbit coupling."], "structure": {"cell": {"a": 4.007, "c": 12.931}, "sites": [["Ba", "2a", 0, 0, 0], ["Ir", "4b", 0, 0.5, 0.2368], ["As", "2a", 0, 0, 0.3499], ["P", "2a", 0, 0, 0.6434]], "relaxed_in": "r²SCAN", "starting_structure": "a calculated one from the Open Quantum Materials Database"}, "values": {"mean_charges_e": {"Ba": 1.3, "Ir": -0.41, "As": -0.23, "P": -0.25}, "mean_basin_volumes_Å3": {"Ba": 25.9, "Ir": 19.4, "As": 21.1, "P": 18.0}}, "ground_state": {"method": "r²SCAN", "program": "our DFT code", "energy_above_hull_meV_per_atom": 6, "magnetic_order": "none"}, "run_times": {"this_property": ["Our DFT code, r²SCAN single point with Bader charges (5 atoms, 864 k-points): 17 s on 4 vCPUs (AMD EPYC)."]}}